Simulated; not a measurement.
{"formula": "RbNa2LaBr6", "space_group": "R3", "property": "band gap", "method": {"name": "HSE06, without phonons or spin–orbit coupling, but for the values that name the coupling", "program": "dft"}, "notes": ["HSE06's band edges were sought on its k-mesh, at points where the ground state's bands lie at or near their edges, and where its own levels pointed to a narrower gap. So a place that symmetry doesn't fix is usually taken from those bands, and is only rough.", "The change that spin–orbit coupling makes to the gap is from HSE06 made self-consistent with it.", "Coordinates of k are in the reciprocal axes of the conventional cell."], "structure": {"cell": {"a": 7.615, "c": 20.418}, "sites": [["Rb", "3a", 0, 0, 0], ["Na", "3a", 0, 0, 0.207], ["Na", "3a", 0, 0, 0.7208], ["La", "3a", 0, 0, 0.525], ["Br", "9b", -0.0059, 0.319, 0.1241], ["Br", "9b", 0.0902, 0.7444, 0.2878]], "relaxed_in": "r²SCAN+rVV10", "starting_structure": "a calculated one from the Alexandria database"}, "values": {"band_gap_eV": 5.73, "gap_type": "indirect, but nearly direct", "valence_top_at": "near k = (0, 0.38, 0.58)", "conduction_bottom_at": "zone-boundary point k = (0.5, 0, 0.5)", "least_direct_gap_eV": 5.75, "least_direct_gap_at": "near k = (0, 0.38, 0.58)", "band_gap_with_spin_orbit_eV": 5.59, "gap_type_with_spin_orbit": "indirect", "valence_top_with_spin_orbit_at": "Γ", "least_direct_gap_with_spin_orbit_eV": 5.63}, "ground_state": {"method": "r²SCAN+rVV10", "program": "dft", "energy_above_hull_meV_per_atom": 62, "band_gap_eV": 4.38, "magnetic_order": "none"}, "notes_on_the_results": {"on_the_method": {"known_error": "In our tests on ten ionic halides to which it gave 4 to 6 eV, HSE06 was 1.1 to 2.6 eV narrower than the measured band gap."}}, "run_times": {"this_property": ["HSE06 single point with band energies (10 atoms, 16 k-points, bands at 3 k-points): 25 s on 16 vCPUs (Intel Xeon).", "r²SCAN+SOC single point with band energies (10 atoms, 25 k-points, with a search for the band edges over many further k-points): 17 s on 16 vCPUs (Intel Xeon).", "HSE06+SOC single point with band energies (10 atoms, 16 k-points, bands at 3 k-points): 3.6 min on 16 vCPUs (Intel Xeon).", "r²SCAN single point, 2 runs (10 atoms): 12 s (3×3×3 k-mesh) and 37 s (5×5×5 k-mesh) on 4 vCPUs (Intel Xeon).", "r²SCAN single point with band energies, 2 runs (10 atoms, 3×3×3 k-mesh): 17 s (bands at 19 k-points) and 28 s (bands at 51 k-points) on 4 vCPUs (Intel Xeon).", "Together these used 75 vCPU-minutes."]}}